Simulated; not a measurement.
{"formula": "KBeUS4", "space_group": "P2_1/m", "property": "refractive index and optical absorption", "method": {"name": "r²SCAN by independent particles, moved to HSE06's gap, without excitons, local fields, phonons or spin–orbit coupling", "program": "dft"}, "notes": ["Optical spectrum by independent particles, in the DFT code with r²SCAN, without excitons, local fields, phonons or spin–orbit coupling. Every transition is moved up by 0.80 eV, which makes the least direct gap 0.91 eV, as in HSE06. That is also its band gap.", "The remaining notes are on the crystal's structure and ground state.", "A partly filled 5f shell has several states in r²SCAN, and a calculation can end in one that is up to 0.1 eV per atom above the lowest, with another gap and another ranking of the magnetic orders.", "The ground state's moments on uranium are the spins alone, without the orbital moments that spin–orbit coupling brings. The real moments on uranium, and their order, may be quite different, or they may vanish.", "r²SCAN puts the filled 5f levels of uranium too high and the empty ones too low, so the real gap may be much wider than r²SCAN's.", "The ground state's two gaps alone don't show whether spin–orbit coupling has inverted the bands.", "r²SCAN can choose the wrong magnetic order, or give one to a crystal that really has none."], "caution": "Some of these results are doubtful; see the notes after them.", "structure": {"cell": {"a": 6.179, "b": 6.27, "c": 8.628, "beta": 108.62}, "sites": [["K", "2e", 0.2449, 0.25, 0.4441], ["Be", "2e", 0.7228, 0.25, 0.834], ["U", "2e", 0.2576, 0.25, 0.9436], ["S", "2e", 0.9183, 0.25, 0.677], ["S", "2e", 0.9357, 0.25, 0.0773], ["S", "4f", 0.4919, 0.5034, 0.797]], "relaxed_in": "r²SCAN", "starting_structure": "a calculated one from the Alexandria database"}, "values": {"refractive_index_at_589_nm": null, "onset_of_direct_absorption_at_1_per_μm_eV": null}, "ground_state": {"method": "r²SCAN", "program": "dft", "energy_above_hull_meV_per_atom": 61, "magnetic_order": "antiferromagnetic"}, "notes_on_the_results": {"notes": ["The unshifted direct gap is under 0.15 eV. The dipoles grow as one over that gap, and a shift doesn't shrink them, so the absorption near the edge can be far too high. So none of the figures in these notes is given as a value.", "The transition across r²SCAN's least direct gap is weak: its Kane energy 2|p|²/m is 0.21 eV, as a mean over polarisations. No transition at that point up to 3.0 eV higher has a mean Kane energy of 1 eV. But absorption is strong just above that gap, from transitions at other k-points, so this one doesn't describe the edge, which is given no Kane energy.", "Averaged over polarisations, absorption reaches 1 per μm (10⁴ cm⁻¹) at 0.91 eV, which is at the band gap of 0.91 eV, and 10 per μm at 0.96 eV. At 589 nm (2.10 eV) it is 15 per μm.", "Some polarisation reaches 1 per μm at 0.91 eV, and at 1.68 eV all of them do, a spread of 0.77 eV. The first polarisation lies at 9° from a and the last nearly perpendicular to the ab plane, 87° apart.", "Up to 8 eV, the mean ε₂, smoothed by 0.1 eV, has peaks of 4.8 at 1.0 eV and 5.6 at 2.9 eV.", "With the ions held, the mean permittivity is 8.77 in the static limit, for a long-wave index of 2.96 and a birefringence of 0.854. At 589 nm the mean refractive index is 2.81 (2.81 at 40° from b, 2.74 at 45° from c and 2.92 at 18° from a), with a birefringence of 0.183. That photon's energy lies above the direct gap, so the index there is the real part of a complex one, and can change fast with the wavelength. The mean index doesn't rise from 656 nm to 486, where it is 2.80 and 2.76, so it has no Abbe number.", "Sunlight (AM1.5G) offers 52.1 mA/cm² above the band gap of 0.91 eV, of which a film 500 nm thick on a mirror, with no reflection at its front, absorbs 52.0. With only the radiative loss of a perfect absorber with that gap, the film's efficiency would be 29.9%.", "The shift exceeds the gap that it corrects, so the strength of the absorption near the edge is uncertain. In a magnet one shift for all transitions is crude, and those within an ion's own shell, which colour many such crystals, are missing. With uranium, spin–orbit coupling could lower the edge by anything from almost nothing to about 1.2 eV, and no value from this spectrum is corrected for that. If p, d or f levels of uranium form a band edge, spin–orbit coupling mixes them, which can brighten a weak or forbidden transition, though not one that parity forbids, and can shrink the spread between polarisations. r²SCAN misplaces the f levels of uranium, so the transitions from or to them are unreliable."], "on_the_method": {"known_error": "Our tests don't cover a spectrum that fails its checks."}}, "run_times": {"this_property": ["HSE06 single point with band energies, 3 runs (28 atoms, 12 k-points, spin-polarised): from 15 min (bands at 7 k-points) to 25 min (bands at 9 k-points) on 32 vCPUs (Intel Xeon), summing to 61 min.", "PBEsol+U single point, 2 runs (28 atoms, 6 k-points, spin-polarised): 15 s to 3.3 min each on 4 vCPUs (Intel Xeon).", "PBEsol+U search for the lowest filling of the orbitals (28 atoms, 6 k-points, spin-polarised, light settings): 5.5 min on 4 vCPUs (Intel Xeon).", "r²SCAN single point with independent-particle optics, 2 runs (28 atoms, 140 k-points, spin-polarised): 4.7 min (1 k-point for the optics, 83 empty bands) and 3.4 h (166 empty bands, k·p interpolation between the k-points) on 16 vCPUs (Intel Xeon).", "Together these used 90 vCPU-hours."]}}